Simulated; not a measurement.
{"formula": "Ti7TaN8", "space_group": "Fm-3m", "property": "core-level shift in X-ray photoemission", "of": {"line": "Ti 2p", "reference": "titanium, in space group 194"}, "method": {"name": "r²SCAN without spin–orbit coupling, with a core electron lifted to the Fermi level on one atom in a supercell of 64 atoms, and the valence electrons relaxed (ΔSCF). Our own script subtracts the reference crystal's result", "program": "VASP 6.6.1", "known_error": "In our tests on 43 lines of metals it missed the measured shifts by 0.3 eV on average, and Pd's and Pt's in intermetallics were about 0.6 too high."}, "notes": ["The sites of Ti are numbered as the structure lists them, and a value without a site is the mean over its atoms.", "A positive shift is a higher binding energy than the reference's. The initial-state part is from the level's depth in the ground state, and the screening part is positive where the hole is screened less well than in the reference. Satellites, vibrations and surfaces are left out.", "The level's depth is from the crystal's own cell, and the screening part from two runs of the supercell with the same settings, with the hole and without. There the hole's atom is a species of its own, and the others may have softer PAW files.", "The reference was calculated at its measured structure."], "values": {"binding_energy_from_the_fermi_level_eV": 454.77, "binding_energy_shift_eV": 0.97, "initial_state_part_eV": 1.08, "screening_part_eV": -0.11, "binding_energy_from_the_fermi_level_by_site_eV": {"Ti1": 454.88, "Ti2": 454.75}, "binding_energy_shift_by_site_eV": {"Ti1": 1.08, "Ti2": 0.95}, "initial_state_part_by_site_eV": {"Ti1": 1.16, "Ti2": 1.07}, "screening_part_by_site_eV": {"Ti1": -0.08, "Ti2": -0.12}, "counted_from": "the Fermi level", "reference_counted_from": "the Fermi level"}, "structure": {"cell": {"a": 8.513}, "sites": [["Ti", "4a", 0, 0, 0], ["Ti", "24d", 0, 0.25, 0.25], ["Ta", "4b", 0.5, 0.5, 0.5], ["N", "8c", 0.25, 0.25, 0.25], ["N", "24e", 0.2483, 0, 0]], "relaxed_in": "r²SCAN", "starting_structure": "an ordered model of a disordered alloy, made by putting other elements into a structure from the Materials Project or the Crystallography Open Database and relaxing it with the learned potential PET-OMat"}, "ground_state": {"method": "r²SCAN", "program": "our DFT code", "energy_above_hull_meV_per_atom": 30, "magnetic_order": "none"}, "run_times": {"this_property": ["VASP, r²SCAN ground state with its core levels, 2 runs: 37 s (2 atoms, 6,776 k-points) and 2.6 min (16 atoms, 8×8×8 k-mesh) on 16 vCPUs (AMD EPYC).", "VASP, r²SCAN ΔSCF core-level binding energy from a ground state and a core-hole run, 3 runs: from 8.3 min (36 atoms, 4×4×4 k-mesh) to 17 min (64 atoms, 54 k-points) on 16 vCPUs (AMD EPYC), summing to 36 min.", "Together these used 10 vCPU-hours.", "Its runs, timed or not, include those on its reference."]}}